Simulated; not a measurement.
{"formula": "In3GaO6", "space_group": "Cmc2_1", "property": "large polarons", "method": {"name": "r²SCAN, by Fröhlich's model and Feynman's solution of it, from the band masses, the Born charges and the vibrations at Γ", "program": "dft", "known_error": "In our tests on six simple semiconductors and halides, the electrons' coupling lay within 20% of the value that follows from measurements in five (listed by Devreese, arXiv:cond-mat/0004497) and was half of it in CuCl (whose measured phonon we took from memory), and holes, edges of d or f bands and compounds of Pb, Bi or Po weren't tested."}, "notes": ["Spin–orbit coupling is left out. Where an edge is made of the levels of In, other than s levels, it can change that carrier's mass severalfold, and the other values change with the mass.", "Masses are in electron masses, at the polar phonons' energy from each band edge, and α is the Fröhlich coupling. The model leaves out short-range forces, which can trap a carrier whatever its α.", "The remaining notes are on the crystal's structure and ground state.", "The gap of an oxide of Zn, Cd, In or tetravalent Sn in r²SCAN is often half the real one."], "caution": "Some of these results are doubtful; see the notes after them.", "structure": {"cell": {"a": 8.538, "b": 10.866, "c": 5.226}, "sites": [["In", "4a", 0, 0.1008, 0], ["In", "8b", 0.1937, 0.3929, 0.0565], ["Ga", "4a", 0, 0.3061, 0.5945], ["O", "4a", 0, 0.2938, 0.2469], ["O", "4a", 0, 0.4512, 0.7831], ["O", "8b", 0.1588, 0.2278, 0.7785], ["O", "8b", 0.1634, 0.0256, 0.2713]], "relaxed_in": "r²SCAN", "starting_structure": "a calculated one from the Alexandria database"}, "values": {"electron_frohlich_coupling": 1.08, "electron_polaron_binding_meV": 64, "electron_polaron_mass_m_e": 0.24, "hole_frohlich_coupling": 4.49, "hole_polaron_binding_meV": 282, "hole_polaron_mass_m_e": null, "mean_longitudinal_polar_phonon_meV": 58}, "ground_state": {"method": "r²SCAN", "program": "dft", "energy_above_hull_meV_per_atom": 83, "magnetic_order": "none"}, "notes_on_the_results": {"notes": ["ε∞ is 4.44 and ε₀ is 14.2, and 1/ε∞ − 1/ε₀, as a mean over directions, is 0.155. The longitudinal polar modes that screen most lie between 28 and 86 meV. One mean stands for them only roughly.", "Electrons, at Γ: the conductivity mass is 0.20, and α uses ⟨√m⟩² = 0.20. Summed over the polar modes, α is 1.08, and with a mean phonon of 58 meV the length √(ħ/2mω) is 18.2 Å. The polaron is bound by 63.8 meV, and its mass is 0.24.", "Holes, at Γ: the conductivity mass is 2.3, and α uses ⟨√m⟩² = 3.4. Summed over the polar modes, α is 4.49, and with a mean phonon of 59 meV the length √(ħ/2mω) is 4.4 Å. The polaron is bound by 282 meV, and its mass is 14. With the band's anisotropy, the coupling adds to the polaron's mass, to first order, as α = 7.24 would in a round band. By direction and band, the masses run from about 0.78 to 18 or more, so one mass stands for them only roughly. The polaron's mass counts as no value, since at so strong a coupling it rises steeply with any error in α, and the carrier may trap itself. Many carriers would lie further from the edge than the band was followed, so the conductivity mass and the polaron's mass are rough.", "Each band within 0.12 eV of an edge is calculated out to 0.4 Å⁻¹ from it, and interpolated smoothly between the calculated directions. The conductivity mass is from the carriers' mean squared speed in those bands, by Boltzmann's weights. Their kT is set to two fifths of the phonons' energy, so that a parabolic band's current would be carried at that energy.", "For the coupling and the range of masses, a band is taken as a parabola in each direction, which understates α and the polaron's mass where it flattens further out. Where it doesn't reach the phonons' energy, the parabola is fitted where it comes nearest to that, and is rough. In the coupling, a split-off band counts by its Boltzmann factor at 300 K, or is left out if it's over 0.04 eV away and flat in some direction. A polaron's mass is the conductivity mass times the factor that Feynman's whole solution gives for the ellipsoid that best fits its band.", "In this method a strain lowers the structure's energy, so it is mechanically unstable, and these values are for it undistorted.", "With so narrow a calculated gap, ε∞ and a light band's mass can be far off, and the polarons' values with them.", "The remaining notes are on the crystal's structure and ground state.", "Another structure of this formula, one from Alexandria in space group R-3, lies 64 meV per atom below the crystal."]}, "run_times": {"this_property": ["r²SCAN DFPT Γ-point phonons, permittivity and Born charges with their ground state (20 atoms, 90 k-points, further k-points of its own for the field's response): 4.3 min on 16 vCPUs (AMD EPYC).", "r²SCAN single point with band energies (20 atoms, 48 k-points, bands at 56 k-points): 14 s on 16 vCPUs (AMD EPYC).", "Together these used 73 vCPU-minutes."]}}